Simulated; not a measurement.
{"title": "Diffusion of Cr through Os, by vacancies", "series": ["Cr in elemental metals, on the host's site", "Guests in Os, on the host's site"], "method": "Plane-wave PAW DFT in our DFT code, in a neutral periodic cell of the ideal crystal, of fixed size, at 0 K, with no zero-point energy or spin–orbit coupling. The learned potential PET-OMat-S 1.0 proposed starting structures, and gives none of the values. r²SCAN relaxed them with quicker settings: a 3×3×2 k-mesh, a smearing of 0.2 eV, coarser grids, larger cores for a host's late metals, and plane waves that fade out around 390 eV. r²SCAN's energies are single points at those structures, on a 6×6×5 mesh (interpolated from a coarser one) with that cutoff at 570 eV and a search for lower electronic and magnetic states, and are extrapolated from a smearing of 0.1 eV to none. PBEsol, RPBE and optB86b-vdW gave single points on the coarse mesh, with spin only where r²SCAN has moments and with those structures stretched to each one's own lattice, and take r²SCAN's correction for the mesh.", "search": "The potential found 9 forms and tried 32 paths between them. r²SCAN then made 10 relaxations, screened the saddles that could matter by single points, and made 9 climbing-image elastic bands, from bent starts. No saddle's vibrations were calculated. The search allows one vacancy, within 4.9 Å of the guest, and at most one host atom on a wrong site, so it leaves out clusters of vacancies. This is diffusion through the perfect lattice, while in a real film grain boundaries are often much faster.", "definitions": "The migration barrier is the highest saddle of the lowest path found on which the guest can travel without end, over the defect's lowest form. The pair has to travel as a whole, so the vacancy must also get round the guest, or leave it and come back. A binding energy is positive where the two attract. The activation energies are the highest saddle over the lone guest on its site, with and without the cost of making the vacancy, and hold at low temperature while few guests are paired. But where a vacancy costs less than the binding energy, most guests on these sites are paired in equilibrium, so the one with equilibrium vacancies counts from the pair, and equals the migration barrier. Clusters aren't allowed for. A guest that prefers another sort of site has to pay that difference too. A removed host atom joins the host. A relaxation volume is by how much the defect would swell the crystal at a fixed shape (which the bulk modulus also assumes), and directions are on the conventional cell's three axes.", "known_errors": "Against measurements, the main method's activation energies were 7% off on average (0.23 eV, and at worst 32% too low, for Pt in Pt) for self-diffusion in 9 metals, and 6% off on average (0.22 eV, and at worst 17% too high, for Al in Zr) for 14 solutes in Ni, W, Ti and Zr. Differences between guests in one host were off by 0.28 eV, which is 74% of their mean size, and 10 of the 11 over 0.3 eV had the right sign. That misses our mark for the differences. The barrier wasn't checked apart from the other terms. In tests, a final mesh 1.6 times as dense moved 9 barriers by 0.01 eV on average (0.4% of their size, and 0.03 eV at most), and 21 vacancies' formation energies by 0.03 eV on average (1.4% of their size, and 0.13 eV at most). Cells of twice the size moved 14 barriers by 0.09 eV on average (3.0% of their size, and 0.39 eV at most), and 12 vacancies' formation energies by 0.07 eV on average (2.3% of their size, and 0.29 eV at most). VASP in our DFT code's place moved 7 barriers by 0.01 eV on average (0.3% of their size, and 0.02 eV at most), and 4 vacancies' formation energies by 0.01 eV on average (0.3% of their size, and 0.02 eV at most). The search can miss a lower path or form. Of 53 routes that a test searched again, twice as hard and with other potentials, 4 ended with a saddle or a resting form over 0.1 eV lower, and 2 with one that much higher, by up to 23% of the barrier. Binding energies are less sure in proportion. The denser mesh moved 7 of them by 0.03 eV on average (9% of their size, and 0.06 eV at most), and the larger cells moved 10 by 0.04 eV (10%, and 0.14 eV at most).", "host": {"name": "Os", "structure": "hexagonal close-packed", "space_group": "P6_3/mmc (194)", "r²SCAN lattice constants, Å": [2.738, 2.738, 4.318], "r²SCAN bulk modulus, GPa": 427, "supercell": "96 sites, at least 10.95 Å from their images"}, "values": {"migration barrier, eV": {"r²SCAN": 3.01, "PBEsol": 3.05, "RPBE": 2.82, "optB86b-vdW": 2.9}, "vacancy's formation energy, eV": {"r²SCAN": 3.27, "PBEsol": 3.48, "RPBE": 3.08, "optB86b-vdW": 3.31}, "activation energy with equilibrium vacancies, eV": {"r²SCAN": 6.3, "PBEsol": 6.57, "RPBE": 5.93, "optB86b-vdW": 6.25}, "binding energy of the lowest pair, eV": {"r²SCAN": -0.03, "PBEsol": -0.04, "RPBE": -0.04, "optB86b-vdW": -0.05}, "activation energy at a fixed concentration of vacancies, eV": {"r²SCAN": 3.03, "PBEsol": 3.09, "RPBE": 2.86, "optB86b-vdW": 2.94}, "r²SCAN binding energy of a pair 4.74 Å apart, partly with the quicker settings, eV": -0.03, "the path's highest hop that moves the guest": {"in which": "the guest moves 2.67 Å", "its top over the lowest pair, eV": {"r²SCAN": 1.7, "PBEsol": 2.17, "RPBE": 1.87, "optB86b-vdW": 2.05}}, "directions": "That barrier is for travel within the (0 0 1) plane or any equivalent. A vacancy that goes further than 4.9 Å from the guest wasn't tried, and might open more directions at that barrier.", "migration barrier in all three dimensions (an upper bound), eV": {"r²SCAN": 3.04, "PBEsol": 3.07, "RPBE": 2.86, "optB86b-vdW": 2.9}, "agreement": "r²SCAN, PBEsol, RPBE and optB86b-vdW put the migration barrier from 2.82 to 3.05 eV, a spread of 8% of r²SCAN's value."}, "rates": {"about": "Each is log₁₀ of a rate in s⁻¹, as ν exp(−E/kT) with that functional's energy. ν is 3.2 THz, the frequency in a sine-shaped well of the limiting hop's r²SCAN height, length and mass. That leaves out the entropy and the number of equivalent hops, which can add two or more decades, and an error of 0.1 eV is 0.75 decades at 400 °C.", "one pair's passages over the highest saddle": {"100 °C": {"r²SCAN": -28.1, "PBEsol": -28.7, "RPBE": -25.6, "optB86b-vdW": -26.6}, "400 °C": {"r²SCAN": -10.0, "PBEsol": -10.3, "RPBE": -8.6, "optB86b-vdW": -9.2}, "800 °C": {"r²SCAN": -1.6, "PBEsol": -1.8, "RPBE": -0.7, "optB86b-vdW": -1.1}}, "one guest atom's, with equilibrium vacancies": {"100 °C": {"r²SCAN": -72.6, "PBEsol": -76.3, "RPBE": -67.6, "optB86b-vdW": -71.9}, "400 °C": {"r²SCAN": -34.7, "PBEsol": -36.7, "RPBE": -31.9, "optB86b-vdW": -34.3}, "800 °C": {"r²SCAN": -17.1, "PBEsol": -18.4, "RPBE": -15.4, "optB86b-vdW": -16.8}}}, "the lowest form, in r²SCAN": {"form": "The guest is on a site of Os, 0.01 Å from its centre. Empty site: Os (4.7 Å from the guest).", "guest's nearest atoms' distances, Å": {"Os": [2.65, 2.65, 2.65, 2.66, 2.66, 2.66, 2.71, 2.72, 2.72, 2.74, 2.74, 2.77]}, "guest's Bader charge, e": 0.95, "guest's Bader volume, Å³": 9.0, "guest's moment, μB": 1.45, "relaxation volume, Å³": -5.8, "guest's moment in the other methods, μB": {"PBEsol": 0.0, "RPBE": 0.0, "optB86b-vdW": 0.0}, "atoms around the guest (x y z from it, Å)": "Os -1.35 -0.78 -2.14; Os -1.35 -0.78 2.15; Os 1.37 -0.78 -2.13; Os 0.02 1.57 -2.14; Os 0.01 1.57 2.15; Os 1.38 -0.78 2.14; Os -2.71 0.01 0.00; Os -1.35 -2.36 0.00; Os -1.35 2.36 0.00; Os 1.38 -2.36 0.02; Os 1.38 2.37 0.00; Os 2.77 -0.01 0.01"}, "the highest saddle, in r²SCAN": {"on a hop in which": "an atom of Os moves 2.71 Å", "that atom's nearest atoms' distances, Å": {"Cr": [2.38], "Os": [2.44, 2.52, 2.53, 2.79, 2.79, 2.94, 2.94]}, "guest's nearest atoms' distances, Å": {"Os": [2.38, 2.55, 2.58, 2.58, 2.68, 2.68, 2.71, 2.71, 2.74, 2.74, 2.76]}, "guest's Bader charge, e": 0.92, "guest's Bader volume, Å³": 8.9, "guest's moment, μB": 1.27, "relaxation volume, Å³": -3.2, "guest's moment in the other methods, μB": {"PBEsol": 0.0, "RPBE": 0.0, "optB86b-vdW": 0.0}, "atoms around the guest (x y z from it, Å)": "Os 0.00 -0.97 2.18; Os 0.00 1.54 -2.04; Os -1.36 -0.85 -2.03; Os 1.36 -0.85 -2.03; Os -1.37 2.30 0.14; Os 1.37 2.30 0.14; Os -2.70 -0.08 0.14; Os 2.71 -0.08 0.14; Os 1.33 -2.39 0.18; Os -1.33 -2.39 0.18; Os 0.00 1.54 2.29"}, "path": {"about": "Energies here are r²SCAN's with the quicker settings, over form A, which is the lowest with the final ones. These hops can be repeated without end, and each round advances the guest by 1.37 Å along [0 1 0] on average.", "forms": {"A": {"energy, eV": 0.0, "form": "The guest is on a site of Os, 0.01 Å from its centre. Empty site: Os (4.7 Å from the guest)."}, "B": {"energy, eV": 0.03, "form": "The guest is on a site of Os, 0.01 Å from its centre. Empty site: Os (2.7 Å from the guest)."}}, "hops": [{"from": "B", "to": "B", "in which": "an atom of Os moves 2.71 Å", "top, eV": 3.05}, {"from": "B", "to": "B", "in which": "the guest moves 2.67 Å", "top, eV": 1.74}]}, "run_times": ["r²SCAN relaxation of the perfect supercell, in our DFT code (96 atoms): 90 s on 16 vCPUs (AMD EPYC).", "r²SCAN single points at the full cutoff, on the fine mesh with a search for lower electronic states, and on the coarse mesh, in our DFT code, 2 runs (95 to 96 atoms): 1,422 to 1,762 s each on 16 vCPUs (AMD EPYC).", "single points in PBEsol, RPBE, optB86b-vdW, in our DFT code, 2 runs (95 to 96 atoms): 238 to 382 s each on 8 vCPUs (AMD EPYC).", "relaxations of a reference crystal or molecule in each functional, in our DFT code, 4 runs (2 atoms): 11 to 27 s each on 8 vCPUs (AMD EPYC, AMD EPYC 9755).", "a search for forms and paths with the learned potential PET-OMat-S 1.0, which only proposes structures (95 atoms): 270 s on 8 vCPUs (Intel Xeon).", "a stretch of the search for the lowest path, which is many r²SCAN relaxations and elastic bands, in our DFT code (95 atoms): 498 s on one H100.", "r²SCAN single points at the full cutoff, on the fine mesh with a search for lower electronic states, and on the coarse mesh, in our DFT code, 6 runs (95 to 96 atoms): 40 to 55 s each on one H100.", "single points in PBEsol, RPBE, optB86b-vdW, in our DFT code, 2 runs (95 to 96 atoms): 55 to 175 s each on one H100.", "a search for single sites' forms with the learned potential PET-OMat-S 1.0, which only proposes structures, 2 runs (95 to 96 atoms): 37 to 122 s each on 4 vCPUs (AMD EPYC).", "r²SCAN relaxations of one site, in our DFT code, 2 runs (95 to 96 atoms): 135 to 640 s each on 8 vCPUs (AMD EPYC, AMD EPYC 9755)."]}